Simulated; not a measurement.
{"formula": "K3DySc2Te6", "space_group": "C2/m", "property": "effective masses", "method": {"name": "r²SCAN+rVV10 without spin–orbit coupling or phonons, as the bare bands' conductivity masses, averaged over each edge's carriers at 300 K", "program": "Our DFT code and BoltzTraP2 26.3.1", "known_error": "We have no test with 4f electrons in the core, and in our tests against HSE06 with spin–orbit coupling, r²SCAN's mean masses were 8% off for the electrons of 12 semiconductors and 13% off for the holes of nine, which were mostly too light."}, "notes": ["A carrier's mass is the harmonic mean over directions.", "The distance to the next band is the least at one k-point, among the states within 0.1 eV of the edge.", "Spin–orbit coupling on its heavy atoms can change the masses markedly.", "Real 4f levels, which are left out, can lie within the gap, and then take the place of a band edge.", "Coordinates of k are in the reciprocal axes of the conventional cell.", "The remaining notes are on the crystal's structure and ground state.", "Dy is calculated as trivalent, with its 4f electrons held in the core, so their moment and levels are left out. Its PAW file is pslibrary's, regenerated with an added f projector that was set by agreement with VASP.", "The gap in r²SCAN+rVV10 is typically 20 to 30% too narrow, by our tests.", "With spin–orbit coupling a gap in r²SCAN+rVV10 is usually too narrow, so it needn't be nearer the real one than the gap without.", "The ground state's values with spin–orbit coupling are our DFT code's without it, plus the changes that VASP finds in r²SCAN, since our DFT code can't add it with our PAW files that hold 4f electrons in the core."], "caution": "The crystal's structure or ground state is in some doubt; see the notes after the results.", "values": {"electron_mass_mₑ": 0.65, "electron_masses_by_direction_mₑ": {"along b": 0.53, "at 2° from a": 0.54, "at 2° from the normal to the ab plane": 1.1}, "electron_density_of_states_mass_mₑ": 1.7, "effective_density_of_conduction_states_at_300_K_per_cm3": 5.8e+19, "conduction_bottom_at": "zone-boundary point k = (0, 1, 0)", "distance_to_the_next_conduction_band_eV": 0.11, "hole_mass_mₑ": 0.46, "hole_masses_by_direction_mₑ": {"along a": 0.33, "along b": 0.33, "normal to the ab plane": 2.5}, "hole_density_of_states_mass_mₑ": 0.91, "effective_density_of_valence_states_at_300_K_per_cm3": 2.2e+19, "valence_top_at": "Γ", "distance_to_the_next_valence_band_eV": 0.0}, "structure": {"cell": {"a": 7.513, "b": 13.012, "c": 8.458, "beta": 107.25}, "sites": [["K", "2a", 0, 0, 0], ["K", "4g", 0, 0.337, 0], ["Dy", "2d", 0, 0.5, 0.5], ["Sc", "4h", 0, 0.1672, 0.5], ["Te", "4i", 0.2235, 0, 0.7031], ["Te", "8j", 0.2404, 0.328, 0.7046]], "relaxed_in": "r²SCAN+rVV10", "starting_structure": "a calculated one from the Alexandria database"}, "ground_state": {"method": "r²SCAN+rVV10", "program": "our DFT code", "energy_above_hull_meV_per_atom": 5, "magnetic_order_without_4f_moments": "none"}, "notes_on_the_results": {"notes": ["Two bands meet at the valence top, to within 5 meV.", "The remaining notes are on the crystal's structure and ground state.", "The ground state's band edges weren't searched for again with spin–orbit coupling, so its gap with that may be too wide."]}, "run_times": {"this_property": ["Our DFT code, r²SCAN+rVV10 single point with band energies, 6 runs (12 atoms, 3×3×3 k-mesh): from 11 s (bands at 55 k-points) to 45 s (bands at 320 k-points) on 16 vCPUs, summing to 2.3 min.", "BoltzTraP2, band interpolation and Boltzmann transport (12 atoms, 6 bands, 685 irreducible k-points): 40 s on 4 vCPUs (AMD EPYC).", "Together these used 39 vCPU-minutes."]}}